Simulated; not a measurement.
{"formula": "LiSr2TcO6", "space_group": "P2_1/c", "property": "spin–orbit splittings at the band edges", "method": {"name": "r²SCAN with spin–orbit coupling", "program": "dft", "known_error": "In our tests on 11 semiconductors with no atom heavier than tellurium, r²SCAN's split-off energies were typically 5% under the measured ones (in Carrier and Wei, arXiv:cond-mat/0403409), while its gaps are usually too narrow, and its spin splittings have had only one test against measurement (Sakano et al., arXiv:1205.3005)."}, "notes": ["The bands, and so the gap, were made self-consistent with spin–orbit coupling, with no atom moved.", "The crystal has an inversion, which with time reversal keeps every level twofold, so no band's spins are split.", "Coordinates of k are in the reciprocal axes of the conventional cell.", "The remaining notes are on the crystal's structure and ground state.", "The gap in r²SCAN is typically 20 to 30% too narrow, by our tests."], "values": {"r²SCAN_gap_without_the_coupling_eV": 1.44, "r²SCAN_gap_with_the_coupling_eV": 1.44, "valence_top_at": "near k = (0, 0, 0.33)", "conduction_bottom_at": "Γ", "valence_spin_splitting_meV": 0, "valence_spin_splitting_coefficient_α_eV_Å": 0, "conduction_spin_splitting_meV": 0, "conduction_spin_splitting_coefficient_α_eV_Å": 0}, "structure": {"cell": {"a": 5.572, "b": 5.535, "c": 9.603, "beta": 125.4}, "sites": [["Li", "2a", 0, 0, 0], ["Sr", "4e", 0.2512, 0.0165, 0.7492], ["Tc", "2d", 0.5, 0, 0.5], ["O", "4e", 0.2159, 0.0043, 0.2636], ["O", "4e", 0.2691, 0.7166, 0.0247], ["O", "4e", 0.3103, 0.2417, 0.0246]], "relaxed_in": "r²SCAN", "starting_structure": "a calculated one from the Alexandria database"}, "ground_state": {"method": "r²SCAN", "program": "dft", "energy_above_hull_meV_per_atom": 0, "magnetic_order": "none"}, "notes_on_the_results": {"notes": ["Without the coupling, neither edge is a threefold level that lies clear of the other bands, so no split-off energy is given."]}, "run_times": {"this_property": ["r²SCAN+SOC single point with band energies (20 atoms, 36 k-points, with a search for the band edges over many further k-points): 10 s on 16 vCPUs (AMD EPYC)."]}}